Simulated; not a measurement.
{"property": "capture of carriers at a defect's level", "host": "zinc-blende GaP", "formula": "GaP", "space_group": "F-43m", "defect": "Rh on a site of Ga", "symbol": "Rh_Ga", "level": "(-1/-2)", "series": ["Capture at the levels of Rh_Ga in zinc-blende GaP", "Capture at the (-1/-2) level of Rh_Ga in zinc-blende GaP, alone and with a neighbouring defect", "Capture at the (-1/-2) level of defects on a site of Ga in zinc-blende GaP", "Capture at the (-1/-2) level of Rh on a cation's site, in several hosts"], "method": "Every value is calculated by DFT, and not measured, in our plane-wave PAW DFT code. Each is under its method's name: the screened hybrid HSE06; DD-r²SCAN, which is r²SCAN with a share of 1/ε∞ = 0.107 of unscreened exact exchange; the middle-range hybrid HISS; or plain r²SCAN, whose gap is too narrow. The cell has 216 sites, on r²SCAN's lattice, with one mean-value k-point and smooth cutoffs centred on 360 eV (HSE06 and HISS) and 450 eV (DD-r²SCAN and r²SCAN). Each charge's start came from a search of many sites, shapes and spins in r²SCAN and HSE06. HSE06 relaxed those starts. To find two states that a downhill path joins, one charge's structure is then given the other charge and relaxed. Each method relaxed both states at those spins, and followed each along the line through the minima, with closed shells kept unpolarised. Lower electronic states were searched for at both minima's structures, and not at the other points. The points take a looser SCF tolerance than the default, which moved a test's energy by under 0.2 meV. Where the carrier leaves its orbital on the defect, the difference of the two curves is extended as a straight line. Levels have Kumagai and Oba's correction (Phys. Rev. B 89, 195205), and count from that method's own band edges. The ions beyond the cell are added, as a second vibration that a point charge displaces, to the relaxation energies, Huang–Rhys factors, light, barriers and cross-sections. Cross-sections follow Alkauskas, Yan and Van de Walle (Phys. Rev. B 90, 075202), on each method's anharmonic curves. All take HSE06's electron–phonon coupling with the bands within 26 meV of the edge, uncorrected for the cell's charge, and a point charge's Sommerfeld factor at HSE06's harmonic mean mass. That analysis is by our own code. There is no spin–orbit coupling, dispersion term, vibrational entropy or narrowing of the gap by vibrations.", "lab_check": {"result": "This kind missed most of the marks that were set before it was compared with measurements. Only its levels passed. The figures are HSE06's, mostly for Si, Ge and GaN, and no gate oxide or silicon nitride was checked.", "levels": "Passed in HSE06 and DD-r²SCAN, and missed in the other two. 55 of 57 were found, and missed by 0.13 eV on average (10% of the gap), and by up to 0.67. DD-r²SCAN's missed by 0.13, HISS's by 0.18 and r²SCAN's by 0.28. Differences within a host missed by 0.14 eV, which is 90% of their mean size, though those over 0.2 eV had the right sign in 93% of pairs. The only three in oxides (Ga₂O₃ and ZnO) were all about 0.4 eV too shallow (34 to 71% of their depth). HSE06's gaps of GaN and AlN are 8% too narrow, and the other hybrids' 5 to 16% too wide. Oxides' gaps may be further off.", "relaxation_energies": "Missed. 20 were too large by 0.17 eV on average (53% of the measured mean), as an offset and not a factor, and the other hybrids' were larger still. In GaN about 0.07 eV of that comes from how the measured ones are defined. Changes within a host were good to 28%, and those over 0.1 eV had the right sign in 96% of pairs. Ten phonon energies were 37% too low, largely as they leave out the ions beyond the cell.", "light": "Missed. All 16 energies were too low, by 0.45 eV on average (17%; DD-r²SCAN's missed by 12% and HISS's by 11%) and by up to 1.3 in ZnO, though changes over 0.2 eV within a host all had the right sign. Ten widths in GaN were within 11% on average, but their order was unreliable.", "cross_sections": "Missed badly. 30 of 44 got a value. The 16 that release under three times their relaxation energy were off by a median factor of 10, and by up to 10⁵. The other 14 were off by a median factor of about 6,000, and by up to 10¹⁰ or more, nearly all too low, as were all 7 at attractive centres.", "barriers": "Missed. The cross-sections' own had a value for only 11, which missed by 0.02 eV on average, or as much as their size. Of the 16 classical barriers on the curves, 8 were under 0.1 eV, and the rest were 0.12 to 2.3 eV. So a high barrier or a small cross-section here doesn't show that the real capture is slow."}, "known_error": "A random sample, of 69 levels of 25 defects, was repeated in HSE06 in a cell about twice as large, at one k-point. In gaps over 2 eV the levels moved by 0.3% of the gap on average, the relaxation energies by 1.5% of their mean and the barriers by 5% of theirs. In narrower gaps those were 1.3%, 7% and 27%, the last mostly in a few cases. Cross-sections typically moved under twofold, but at worst by over 10⁵ (in Ge). By the later, fuller set of those repeats, about one in nine distances between the minima, and one in seven Huang–Rhys factors, moved by 10% or more. Searching 26 crossings in all coordinates changed their barriers by about 20% of their mean, and lowered 5 by over 0.1 eV. In a small cell, VASP's HSE06 repeated 172 sums of the two relaxation energies to 0.3% of their mean in the wider gaps, and to 0.5% in the narrower. In one more it ended in another electronic state, and was 55% higher. A barrier that rests on an extended curve is rough. Searching 47 defects again, with three times the random moves, found a state that was over 0.1 eV lower at 5 of their 154 stable charges (3%), all in oxides.", "definitions": "Q is the mass-weighted distance along the straight line from the higher charge's minimum (x = 0) to the lower's (x = 1). A charge's relaxation energy is its energy at the other's structure above its own minimum. Its phonon energy is from the cell's curvature along Q about that minimum, and its Huang–Rhys factor counts the phonons in its relaxation. A barrier on the curves is the least classical energy at which the two states meet, with the carrier at its band's edge. Tunnelling or a crossing off the line can make a real activation energy far lower, and a repulsive centre's field adds to it. Marcus's is (released − λ)²/4λ, for the mean relaxation energy λ, where the two are within twofold. A capture is inverted if it releases more than the final charge's relaxation energy. Light's energies are vertical ones, between the level and that band's edge. They're given where they lie in the gap and both charges keep the carrier on the defect, and don't show that it glows. A width is at half height, for a Gaussian. It takes one vibration along the line for all those in the cell, and so is narrower than they would give wherever soft and stiff ones both take part. A cross-section is for direct capture by many phonons alone, into one final structure, and is the coefficient over √(3kT/m), with the density-of-states mass. It leaves out capture through excited or hydrogen-like states, other vibrations, Auger capture and light, so a real one can be far larger. The carrier is taken to be in its band, though many oxides trap holes by themselves. A host's atom between the sites, with an empty site beside it, has sometimes just swung aside by about 1 Å, with its bonds whole. A small v is a vacancy.", "notes_with_values_in_HSE06_unless_they_name_another_method": ["Some of these results are doubtful; see the notes after them."], "band_gap_eV": {"HSE06": 2.26, "DD-r²SCAN": 2.35, "HISS": 2.54, "r²SCAN": 1.85}, "level_above_valence_band_eV": {"HSE06": 1.79, "DD-r²SCAN": 1.83, "HISS": 2.06, "r²SCAN": 1.51}, "distance_between_the_minima_u½Å": {"HSE06": 2.39, "DD-r²SCAN": 2.28, "HISS": 2.28, "r²SCAN": 2.19}, "longest_move_of_an_atom_Å": {"HSE06": 0.14, "DD-r²SCAN": 0.13, "HISS": 0.13, "r²SCAN": 0.12}, "part_of_each_relaxation_energy_from_ions_beyond_the_cell_eV": 0.02, "states": [{"charge": -1, "net_spin_μB": 3, "structure_in_HSE06": "One Rh lies on a 4-fold site of Ga, with 4 P at 2.32 Å.", "relaxation_energy_eV": {"HSE06": 0.2, "DD-r²SCAN": 0.19, "HISS": 0.2, "r²SCAN": 0.18}, "phonon_energy_meV": {"HSE06": 16, "DD-r²SCAN": 17, "HISS": 17, "r²SCAN": 17}, "Huang_Rhys_factor": {"HSE06": 11.0, "DD-r²SCAN": 11.0, "HISS": 11.0, "r²SCAN": 9.8}}, {"charge": -2, "net_spin_μB": 2, "structure_in_HSE06": "One Rh lies on a 4-fold site of Ga, with 4 P at 2.30 to 2.32 Å.", "relaxation_energy_eV": {"HSE06": 0.19, "DD-r²SCAN": 0.19, "HISS": 0.19, "r²SCAN": 0.17}, "phonon_energy_meV": {"HSE06": 16, "DD-r²SCAN": 17, "HISS": 17, "r²SCAN": 17}, "Huang_Rhys_factor": {"HSE06": 11.0, "DD-r²SCAN": 11.0, "HISS": 11.0, "r²SCAN": 9.5}}], "electron_capture": {"reaction": "Rh_Ga(-1) + e⁻ → Rh_Ga(-2)", "centre": "repulsive", "energy_released_eV": {"HSE06": 0.47, "DD-r²SCAN": 0.52, "HISS": 0.48, "r²SCAN": 0.34}, "barrier_rests_on_an_extended_curve_in": "HSE06, DD-r²SCAN, HISS and r²SCAN", "barrier_on_the_curves_eV": {"r²SCAN": 0.04}, "Marcus's_barrier_eV": {"HSE06": 0.09, "DD-r²SCAN": 0.14, "HISS": 0.1, "r²SCAN": 0.04}, "emitted_light_eV": {"HSE06": 0.27, "DD-r²SCAN": 0.33, "HISS": 0.29, "r²SCAN": 0.16}, "its_width_at_0_K_eV": {"HSE06": 0.14, "DD-r²SCAN": 0.14, "HISS": 0.15}, "absorbed_light_that_frees_the_carrier_eV": {"HSE06": 0.67, "DD-r²SCAN": 0.72, "HISS": 0.68, "r²SCAN": 0.51}, "direct_multiphonon_cross_section_at_300_K_cm²": {"HSE06": 1e-17, "DD-r²SCAN": 2.3e-18, "HISS": 6.8e-18, "r²SCAN": 5.2e-17}, "its_range_among_the_hybrids_in_decades": 0.6, "in_HSE06": {"coupling_eV_per_u½Å": 0.0096, "coupling_taken_at": "Rh_Ga(-2)", "Sommerfeld_factor_at_300_K": 0.027, "coefficient_at_300_K_cm³_per_s": 1.9e-10, "cross_section_cm²": {"150 K": 7.2e-19, "450 K": 3.7e-17}, "its_activation_energy_near_300_K_eV": 0.09}}, "hole_capture": {"reaction": "Rh_Ga(-2) + h⁺ → Rh_Ga(-1)", "centre": "attractive", "energy_released_eV": {"HSE06": 1.79, "DD-r²SCAN": 1.83, "HISS": 2.06, "r²SCAN": 1.51}, "barrier_on_the_curves_eV": {"HSE06": "over 2.5", "DD-r²SCAN": "over 2.5", "HISS": "over 2.5", "r²SCAN": "over 2.5"}, "Marcus's_barrier_eV": {"HSE06": "over 2.5", "DD-r²SCAN": "over 2.5", "HISS": "over 2.5", "r²SCAN": "over 2.5"}, "emitted_light_eV": {"HSE06": 1.59, "DD-r²SCAN": 1.64, "HISS": 1.86, "r²SCAN": 1.33}, "its_width_at_0_K_eV": {"HSE06": 0.15, "DD-r²SCAN": 0.15, "HISS": 0.15, "r²SCAN": 0.14}, "absorbed_light_that_frees_the_carrier_eV": {"HSE06": 1.99, "DD-r²SCAN": 2.02, "HISS": 2.25, "r²SCAN": 1.68}, "doubts_on_the_cross_section": "In HSE06 the capture releases over three times its relaxation energy, where one vibration gives far too little, and other routes usually take over. An attractive centre often captures much faster through its hydrogen-like states.", "direct_multiphonon_cross_section_at_300_K_cm²": {"HSE06": "under 1e-24", "DD-r²SCAN": "under 1e-24", "HISS": "under 1e-24", "r²SCAN": "under 1e-24"}, "in_HSE06": {"coupling_eV_per_u½Å": 0.015, "coupling_taken_at": "Rh_Ga(-1)", "Sommerfeld_factor_at_300_K": 14.0}}, "agreement_between_methods": {"the_level_lies": {"in the gap's upper half": "HSE06, DD-r²SCAN, HISS and r²SCAN"}, "the_lower_barrier_on_the_curves_is": {"the electron's": "HSE06, DD-r²SCAN, HISS and r²SCAN"}, "the_electron's_capture_is": {"inverted": "HSE06, DD-r²SCAN, HISS and r²SCAN"}, "the_hole's_capture_is": {"inverted": "HSE06, DD-r²SCAN, HISS and r²SCAN"}, "range_of_λ_among_the_hybrids_as_percent_of_its_mean": 3}, "atoms_in_HSE06": {"orbital_that_takes_the_carrier": "By Löwdin's projections at x = 0.5 and one k-point, which can make like atoms differ, it has 42% on Rh1 (mostly d) and 20% on P1 (mostly p), and 4% on the half of the atoms that is furthest from the defect.", "bonds_and_near_distances_that_change_most_Å_from_-1_to_-2": ["Ga5–P1 2.342 → 2.305", "Ga6–P1 2.342 → 2.306", "Ga4–P1 2.342 → 2.306", "Ga1–P2 2.342 → 2.317", "Ga2–P4 2.342 → 2.317", "Ga3–P3 2.342 → 2.318"], "columns": "atom | place at x = 0, in Å from the defect's middle | move to x = 1, in Å | moments at x = 0 and 1, in μB | Bader charges likewise", "nearest_atoms": ["Rh1 | 0.00 0.00 0.00 | -0.08 0.08 -0.08 | 1.44 1.04 | 0.03 -0.10", "P1 | -1.34 1.34 -1.34 | -0.08 0.08 -0.08 | 0.19 0.06 | -0.78 -0.87", "P2 | 1.34 -1.34 -1.35 | -0.02 0.02 0.09 | 0.19 0.13 | -0.78 -0.74", "P3 | -1.35 -1.34 1.34 | 0.09 0.02 -0.02 | 0.19 0.13 | -0.78 -0.74", "P4 | 1.34 1.35 1.34 | -0.02 -0.09 -0.02 | 0.19 0.13 | -0.78 -0.74", "Ga1 | 2.71 -2.71 -0.02 | 0.00 0.00 -0.01 | 0.03 0.01 | 0.96 0.94", "Ga2 | 2.71 0.02 2.71 | 0.00 0.01 0.00 | 0.03 0.01 | 0.96 0.94", "Ga3 | -0.03 -2.71 2.71 | -0.01 0.00 0.00 | 0.03 0.01 | 0.96 0.94", "Ga4 | -0.02 2.71 -2.71 | -0.03 0.02 -0.02 | 0.03 0.02 | 0.96 0.96", "Ga5 | -2.71 2.71 -0.02 | -0.02 0.02 -0.02 | 0.03 0.02 | 0.96 0.96", "Ga6 | -2.71 0.02 -2.71 | -0.02 0.02 -0.02 | 0.03 0.02 | 0.96 0.96"]}, "curves_in_HSE06": {"columns": "x | Q in u½Å | the cell's energy in eV above its own minimum, of Rh_Ga(-1) | of Rh_Ga(-2). Brackets mark a point that the curve leaves out, as one charge's electrons are changing their state there or before it, and a dash one that wasn't obtained.", "points": ["-3.83 | -9.15 | 2.582 | –", "-2.78 | -6.65 | 1.391 | –", "-1.82 | -4.35 | 0.599 | –", "-0.89 | -2.12 | 0.142 | (0.387)", "0.00 | 0.00 | 0.000 | 0.171", "0.25 | 0.60 | 0.011 | 0.097", "0.50 | 1.19 | 0.045 | 0.043", "0.75 | 1.79 | 0.099 | 0.011", "1.00 | 2.39 | 0.175 | 0.000", "1.89 | 4.52 | 0.610 | 0.144", "2.82 | 6.73 | 1.315 | 0.601", "3.77 | 9.02 | 2.294 | 1.393", "4.81 | 11.49 | 3.624 | 2.585"]}, "host_crystal": {"primitive_cell_Å": ["2.7260 -2.7260 0.0000", "-2.7260 0.0000 -2.7260", "2.7260 2.7260 0.0000"], "supercell_matrix": [[-3, -6, -3], [-3, 0, 3], [-3, 0, -3]], "nearest_image_Å": 16.4, "means_over_directions_in_r²SCAN": {"optical_permittivity": 9.38, "static_permittivity": 11.4, "mean_longitudinal_optical_phonon_meV": 49}, "masses_of_one_band_and_valley_in_HSE06": {"electron": {"density_of_states": 0.38, "harmonic_mean": 0.3}, "hole": {"density_of_states": 0.66, "harmonic_mean": 0.23}}}, "notes_on_the_results": {"notes_with_values_in_HSE06_unless_they_name_another_method": ["In this host bonds that should be equal can come out slightly unequal. "]}, "run_times": ["HSE06 relaxation and search for lower electronic states in our DFT code, 3 runs (216 atoms): 37 to 48 s each on one H100.", "HSE06 in our DFT code: both charges' relaxations, the points of both curves, and the searches for lower electronic states (216 atoms): 440 s on one H100.", "HSE06 relaxation of the perfect supercell, and band edges in the primitive cell, in our DFT code (216 atoms): 11 s on one H200.", "HSE06 electron–phonon couplings with the band edges in our DFT code (216 atoms): 436 s on one H100.", "DD-r²SCAN in our DFT code: both charges' relaxations, the points of both curves, and the searches for lower electronic states (216 atoms): 588 s on one H100.", "DD-r²SCAN relaxation of the perfect supercell, and band edges in the primitive cell, in our DFT code (216 atoms): 14 s on one H200.", "HISS in our DFT code: both charges' relaxations, the points of both curves, and the searches for lower electronic states (216 atoms): 572 s on one H100.", "HISS relaxation of the perfect supercell, and band edges in the primitive cell, in our DFT code (216 atoms): 25 s on one H200.", "r²SCAN in our DFT code: both charges' relaxations, the points of both curves, and the searches for lower electronic states (216 atoms): 3,137 s on 32 vCPUs (AMD EPYC 9755).", "r²SCAN relaxation of the perfect supercell, and band edges in the primitive cell, in our DFT code (216 atoms): 47 s on 32 vCPUs (Intel Xeon)."]}